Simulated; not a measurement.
{"formula": "RbMg2In2Cl7", "space_group": "C2/m", "property": "electric field gradients and quadrupole couplings", "method": {"name": "r²SCAN+rVV10", "program": "dft", "known_error": "In our tests on 74 crystals, 83 quadrupole couplings of various elements lay typically 10% from the measured ones, and within 25% four times in five, though small ones can be far off."}, "notes": ["The gradients are for atoms at rest. Vzz is the tensor's principal value of largest size. A coupling is the size of eQVzz/h, for the isotope's tabulated quadrupole moment Q (Stone, IAEA, INDC(NDS)-0833, 2021). A site's number counts its element's sites in the structure's order.", "Spin–orbit coupling is left out, which can move the gradients at and beside In. In our tests it moved some heavy elements' by next to nothing, and Bi's in Bi₂Se₃ by over half.", "The remaining notes are on the crystal's structure and ground state.", "The gap of a halide in r²SCAN+rVV10 is typically 25 to 35% too narrow, by our tests."], "structure": {"cell": {"a": 7.014, "b": 6.988, "c": 13.034, "beta": 100.67}, "sites": [["Rb", "2a", 0, 0, 0], ["Mg", "4i", 0.4299, 0, 0.8033], ["In", "4i", 0.1838, 0, 0.3731], ["Cl", "2b", 0, 0.5, 0], ["Cl", "4i", 0.381, 0, 0.6119], ["Cl", "8j", 0.1864, 0.252, 0.8077]], "relaxed_in": "r²SCAN+rVV10", "starting_structure": "a calculated one from the Alexandria database"}, "values": {"sites": {"Rb": {"Vzz_1e21_V_per_m2": 0.55, "asymmetry": 0.25, "isotope": "87Rb", "quadrupole_coupling_size_MHz": 1.76, "highest_NQR_line_MHz": 0.889}, "Mg": {"Vzz_1e21_V_per_m2": -0.3, "asymmetry": 0.03, "isotope": "25Mg", "quadrupole_coupling_size_MHz": 1.44, "highest_NQR_line_MHz": 0.433}, "In": {"Vzz_1e21_V_per_m2": -3.1, "asymmetry": 0.79, "isotope": "115In", "quadrupole_coupling_size_MHz": 57.9, "highest_NQR_line_MHz": 9.13}, "Cl1": {"Vzz_1e21_V_per_m2": 8.04, "asymmetry": 0.0, "Vzz_axis": "towards a neighbouring Mg", "isotope": "35Cl", "quadrupole_coupling_size_MHz": 15.9, "highest_NQR_line_MHz": 7.94}, "Cl2": {"Vzz_1e21_V_per_m2": 3.26, "asymmetry": 0.6, "Vzz_axis": "towards a neighbouring Mg", "isotope": "35Cl", "quadrupole_coupling_size_MHz": 6.45, "highest_NQR_line_MHz": 3.41}, "Cl3": {"Vzz_1e21_V_per_m2": 6.93, "asymmetry": 0.38, "Vzz_axis": "towards a neighbouring Mg", "isotope": "35Cl", "quadrupole_coupling_size_MHz": 13.7, "highest_NQR_line_MHz": 7.01}}}, "ground_state": {"method": "r²SCAN+rVV10", "program": "dft", "energy_above_hull_meV_per_atom": 26, "magnetic_order": "none"}, "notes_on_the_results": {"notes": ["By Löwdin's projections, Cl1's p orbital along the axis of Vzz holds 1.87 electrons, and the two across it 1.96 each on average; Cl2's p orbital along the axis of Vzz holds 1.84 electrons, and the two across it 1.87 each on average; Cl3's p orbital along the axis of Vzz holds 1.87 electrons, and the two across it 1.92 each on average. These counts move charge from anions to cations, so they compare only between sites with like neighbours, and to about 0.03 electron. In our tests an imbalance of under 0.2 electron followed the gradient poorly."]}, "run_times": {"this_property": ["r²SCAN+rVV10 single point with electric field gradients (12 atoms, 147 k-points): 11 s on 16 vCPUs (Intel Xeon).", "r²SCAN+rVV10 single point (12 atoms, 147 k-points): 9 s on 16 vCPUs (Intel Xeon).", "Together these used 5.3 vCPU-minutes."]}}